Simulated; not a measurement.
{"formula": "MgTi8S16", "space_group": "P-3m1", "property": "relaxed structure and formation energy", "method": {"name": "r²SCAN+rVV10", "program": "dft", "known_error": "On layered crystals in our tests, it missed measured formation enthalpies by 0.08 eV per atom and volumes by 1.9% on average. Its competing phases and elements may have used any of our builds. Put on one zero, their energies agreed within 0.13 meV per atom in nine of ten, but about one magnetic run in fifty ended in another state."}, "notes": ["A learned potential took the relaxation's first steps, and DFT finished it. No distortion of lower symmetry was looked for, except any that an order of spins or orbitals brings, so the crystal may be unstable against one.", "The hull is built from a list of measured and predicted phases of these elements, in the same method. Most of those were relaxed by a learned potential and then loosely by DFT, which in a few left the potential's cell as it was.", "In our tests the cohesive energies of 22 transition metals missed by 0.4 eV per atom on average, and a compound carries its elements' errors in proportion.", "The states at the Fermi level are averaged over about 0.1 eV.", "A label such as Ti1 counts that element's sites, in the structure's order.", "The formation energy is relative to hcp Mg, ω-Ti (lower in r²SCAN+rVV10 than its usual form) and orthorhombic S₈."], "caution": "Some of these results are doubtful; see the notes after them.", "values": {"formation_energy_eV_per_atom": -1.565, "energy_above_hull_meV_per_atom": 0, "cohesive_energy_eV_per_atom": 5.18, "band_gap_eV": 0.0, "states_at_fermi_level_per_eV_per_atom": 0.43, "unenhanced_sommerfeld_coefficient_mJ_per_K2_per_mol_of_atoms": 1.02, "density_g_per_cm3": 3.21, "volume_Å3_per_atom": 19.07, "magnetic_order": "none", "dimensions_of_bonding": 2, "is_polar": false, "nearest_neighbours_Å": {"Ti–S": 2.38, "Mg–S": 2.55}, "neighbours": {"Mg": "6 S at 2.55 Å [MgS₆ octahedron, angles 84 to 96°]", "Ti1 and Ti2": "6 S at 2.38 to 2.49 Å [TiS₆ octahedron, angles 86 to 92°]", "S1, S2 and S4": "3 Ti at 2.38 to 2.42 Å", "S3": "3 Ti (2 at 2.45 and 1 at 2.49 Å) and 1 Mg at 2.55 Å"}, "shortest_distances_of_other_pairs_Å": {"Mg–Ti": 3.16, "Ti–Ti": 3.36}, "lowest_mixture_of_other_formulas": [{"formula": "MgTi6S12", "space_group": "C2/m", "share_of_atoms": 0.76, "formation_energy_eV_per_atom": -1.576, "structure_is_by_analogy": true}, {"formula": "TiS2", "space_group": "P-3m1", "share_of_atoms": 0.24, "formation_energy_eV_per_atom": -1.515, "structure_is_from": "the Materials Project"}], "energy_above_that_mixture_meV_per_atom": -3}, "structure": {"cell": {"a": 6.816, "c": 11.847}, "sites": [["Mg", "1a", 0, 0, 0], ["Ti", "2c", 0, 0, 0.2669], ["Ti", "6i", 0.4974, 0.5026, 0.2578], ["S", "2d", "1/3", "2/3", 0.1359], ["S", "2d", "1/3", "2/3", 0.6272], ["S", "6i", 0.166, 0.834, 0.863], ["S", "6i", 0.168, 0.832, 0.3785]], "relaxed_in": "r²SCAN+rVV10", "before_relaxation": {"source": "a guess, made by putting other elements into another crystal's structure, and relaxing or resizing it with learned potentials", "space_group": "P-3m1", "cell": {"a": 6.86, "c": 12.156}, "sites": [["Mg", "1a", 0, 0, 0], ["Ti", "2c", 0, 0, 0.2634], ["Ti", "6i", 0.4975, 0.5025, 0.2519], ["S", "2d", "1/3", "2/3", 0.1344], ["S", "2d", "1/3", "2/3", 0.6365], ["S", "6i", 0.165, 0.835, 0.8648], ["S", "6i", 0.1685, 0.8315, 0.3703]]}}, "notes_on_the_results": {"notes": ["Through its 6 S, Mg shares faces with 2 Ti, and corners with 12 Ti. Through its 6 S, Ti1 shares a face with 1 Mg, and edges with 6 Ti. Through its 6 S, Ti2 shares edges with 6 Ti, and corners with 2 Mg.", "The strongest bonds, judged by their lengths, form layers, and the shortest contact between those is S–S at 3.50 Å.", "Learned potentials relaxed some other structures of this formula and put them higher, and DFT didn't calculate them, so one may still be lower.", "No lower state came from starting with parallel or opposed spins."]}, "run_times": {"relaxation_and_ground_state": ["The learned potential PET-MAD, first guess at the structure, which DFT may not use (25 atoms): 8 s on 4 vCPUs (AMD EPYC).", "r²SCAN+rVV10 single point, 13 runs: from 8 s (25 atoms, 36 k-points, spin-polarised) to 21 s (25 atoms, 75 k-points, spin-polarised, light settings) on 16 vCPUs (AMD EPYC), summing to 2.5 min.", "r²SCAN+rVV10 relaxation, 2 runs (25 atoms): 20 s (108 k-points, 7 steps) and 23 s (576 k-points, 2 steps) on 16 vCPUs (AMD EPYC).", "r²SCAN+rVV10 single point with band energies (25 atoms, 144 k-points, bands at 69 k-points): 18 s on 16 vCPUs (AMD EPYC).", "Together these used 57 vCPU-minutes."]}}